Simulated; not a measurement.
{"material": "amorphous W₇₀Si₁₉Ti₁₁", "nominal_atomic_percent": {"Si": 19.0, "Ti": 11.0, "W": 70.0}, "how_its_cells_were_made": "The learned potential PET-MAD-S 1.6 cooled 6 melts of about 100 atoms (starting temperature 3100 to 3700 K) at 35 to 41 K/ps, with its pressure corrected to DFT's, to 45% of their starting temperature, and then to 300 K in a few ps. VASP, in r²SCAN at one k-point, without spin, then relaxed each glass's atoms and volume at 0 K. So fast a quench leaves more disorder than a real glass has, and the composition may really crystallise or unmix.", "cell": "Number 2 of 6. One cell's values scatter about the glass's.", "atoms_in_the_cell": {"Si": 19, "Ti": 11, "W": 70}, "structure": {"method": "A learned potential's quench, relaxed in r²SCAN by VASP.", "cubic_cell_side_angstrom": 11.621, "positions_angstrom": {"Si": [[7.51, 3.92, 5.66], [7.61, 10.37, 1.07], [4.58, 11.6, 9.94], [3.27, 9.28, 10.44], [11.21, 7.91, 0.29], [8.58, 9.21, 8.81], [6.77, 2.64, 1.89], [2.0, 8.62, 8.01], [5.87, 7.62, 11.54], [3.15, 10.44, 5.95], [8.73, 7.27, 4.2], [3.08, 5.1, 7.37], [0.09, 1.59, 6.88], [2.91, 5.88, 2.46], [7.24, 5.73, 0.81], [8.58, 1.29, 8.34], [1.99, 1.17, 0.61], [0.37, 10.38, 2.69], [10.28, 5.1, 6.87]], "Ti": [[7.97, 3.92, 8.37], [6.22, 9.7, 10.29], [11.23, 2.2, 4.47], [7.19, 5.33, 3.48], [6.48, 1.81, 6.59], [11.25, 2.53, 1.67], [8.6, 8.02, 11.06], [2.09, 1.29, 5.57], [8.08, 6.25, 6.4], [3.97, 6.88, 9.08], [9.98, 0.19, 3.11]], "W": [[11.37, 4.76, 0.08], [6.37, 8.01, 7.7], [4.84, 3.76, 8.88], [9.89, 6.52, 2.05], [8.55, 0.13, 5.48], [11.14, 8.67, 7.43], [2.17, 4.75, 9.88], [6.48, 1.56, 9.52], [11.17, 0.25, 0.25], [4.42, 5.51, 11.32], [5.75, 10.18, 5.65], [9.48, 6.83, 8.49], [4.12, 0.77, 7.57], [1.73, 6.52, 0.31], [5.63, 3.02, 4.17], [6.78, 0.5, 3.36], [2.62, 3.38, 3.71], [8.72, 11.2, 10.41], [5.4, 9.97, 2.47], [0.39, 5.09, 2.85], [11.06, 6.78, 5.08], [9.41, 2.54, 10.62], [9.54, 2.71, 6.54], [7.64, 7.98, 1.99], [9.95, 9.72, 1.33], [4.86, 4.19, 1.83], [11.11, 0.99, 9.16], [11.05, 9.8, 9.95], [9.75, 4.68, 4.37], [7.93, 9.81, 3.76], [1.52, 1.02, 2.95], [2.29, 3.78, 1.02], [4.22, 9.75, 8.22], [0.78, 3.95, 6.08], [9.06, 5.32, 10.69], [3.51, 8.26, 1.12], [2.81, 10.41, 3.35], [3.86, 7.57, 6.48], [1.28, 11.02, 7.64], [3.79, 11.02, 0.66], [11.1, 4.05, 8.91], [3.89, 3.07, 6.19], [6.66, 3.59, 11.14], [4.19, 1.55, 2.05], [1.36, 8.7, 5.35], [0.22, 11.18, 5.17], [8.54, 8.94, 6.26], [5.65, 5.32, 6.86], [5.33, 6.82, 2.24], [8.49, 2.49, 3.81], [1.0, 6.43, 7.45], [2.0, 11.61, 10.03], [6.11, 0.6, 0.33], [3.87, 2.33, 10.87], [1.99, 6.01, 4.9], [4.5, 5.42, 4.47], [4.4, 0.7, 4.54], [10.43, 9.24, 4.3], [6.93, 10.94, 7.87], [1.35, 9.8, 0.46], [0.05, 6.78, 9.82], [9.06, 4.01, 1.55], [3.66, 8.05, 3.9], [0.8, 2.54, 10.66], [6.26, 7.71, 4.77], [2.08, 2.54, 8.24], [6.63, 6.07, 9.62], [0.95, 7.84, 2.65], [8.69, 1.22, 1.07], [9.96, 10.99, 7.5]]}}, "density": {"method": "The volume that VASP's r²SCAN gave after the learned potential's quench.", "known_error": "Against 31 measured amorphous metals it was 3% high on average, and its root-mean-square error in a change was 9%.", "g_per_cm3": 14.7}, "resistivity": {"method": "Calculated by the Kubo–Greenwood formula, in r²SCAN without spin, by our plane-wave PAW DFT code, at 500 eV on a shifted 3×3×3 mesh. The formula's delta function is broadened to a half-width of 0.1 eV at 1/e of its height. The conductivity is averaged over the axes. The structure is VASP's relaxed one, with no thermal motion, so the temperature enters only by the Fermi function. Spin–orbit coupling, localisation beyond the cell, and a real sample's impurities, voids and surfaces are left out.", "known_error": "It narrowly missed our bar on 93 measured amorphous metals with under 40% of Mn, Fe and Co. It was about 10% low on average, and the root-mean-square error of the logarithm was 26% (32% among films), against 53% for one constant. By a split made afterwards, the 71 that are based on transition metals give 21% against 28%, with 83% of clearly different pairs in the right order, where our bar is 85%. All ten that measure over 300 µΩ cm came out at 0.4 to 0.7 of that. Only one of the 93 held nitrogen, and none was a boride or phosphide of an early transition metal.", "cautions": ["Some of these results are doubtful; see the notes after them."], "at_300_k_microohm_cm": 178.0, "at_other_broadenings_microohm_cm": {"0.05 eV": 187.0, "0.2 eV": 170.0, "0.4 eV": 163.0}, "notes_on_the_results": {"cautions": ["In this cell, the program found no broadening at which the conductivity is level at 300 K.", "Among the checked alloys that were calculated at 100 to 200 µΩ cm, one constant did as well as this method (22%), so a small difference from another such alloy may not be real."]}}, "density_of_states": {"method": "Our sums over the same levels, in r²SCAN without spin, by our plane-wave PAW DFT code, each broadened by exp(−x²/s²) with s = 0.15 eV, and counting both spins.", "known_error": "It wasn't checked against measurements. A measured Sommerfeld coefficient is larger than the bare one, by the electrons' coupling to vibrations and spins.", "at_the_fermi_level_per_ev_and_atom": 0.57}, "run_times": ["r²SCAN ground state and Kubo–Greenwood sums in our DFT code (100 atoms): 242 s on 16 vCPUs (AMD EPYC)."]}